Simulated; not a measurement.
{"formula": "KTaB2O6", "space_group": "Pmn2_1", "property": "Bader charges", "method": {"name": "r²SCAN, with Bader's analysis of the density", "program": "our DFT code", "known_error": "In our tests on over 100 crystals, our DFT code's and VASP's mean charges of an element differed by 0.01 e in the median, and by about 0.3 e at most, in perchlorates, where our DFT code's match a calculation with all the electrons."}, "notes": ["Sites are numbered by element in the order of the structure's list, and are given only where an element's atoms differ by 0.05 e or more.", "A Bader charge is not an oxidation state: in a salt it's usually smaller, and in an alloy it also counts how the atoms share the space.", "Our own script averages the atoms' charges, and gives any maximum of the density on a bond between two like atoms of a non-metal or metalloid to those atoms.", "The values leave out spin–orbit coupling.", "The remaining notes are on the crystal's structure and ground state.", "In a wide-gap oxide of Ti, V, Nb, Ta, Mo or W, the gap in r²SCAN is typically 0 to 15% below the measured edge of absorption, by our tests."], "values": {"mean_charges_e": {"K": 0.91, "Ta": 3.1, "B": 2.43, "O": -1.48}, "charges_of_unlike_sites_e": {"O1": -1.65, "O2": -1.22, "O3": -1.51, "O4": -1.49}, "mean_basin_volumes_Å3": {"K": 21.9, "Ta": 9.0, "B": 1.6, "O": 16.8}}, "structure": {"cell": {"a": 7.429, "b": 3.91, "c": 9.285}, "sites": [["K", "2a", 0, 0.0279, 0], ["Ta", "2a", 0, 0.3125, 0.3923], ["B", "4b", 0.1661, 0.5156, 0.6808], ["O", "2a", 0, 0.5433, 0.7513], ["O", "2a", 0, 0.8414, 0.3929], ["O", "4b", 0.1833, 0.3617, 0.5509], ["O", "4b", 0.191, 0.3407, 0.2478]], "relaxed_in": "r²SCAN", "starting_structure": "a calculated one from the Materials Project"}, "ground_state": {"method": "r²SCAN", "program": "our DFT code", "energy_above_hull_meV_per_atom": 13, "magnetic_order": "none"}, "run_times": {"this_property": ["Our DFT code, r²SCAN single point with Bader charges (20 atoms, 144 k-points): 43 s on 4 vCPUs (AMD EPYC)."]}}